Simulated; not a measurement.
{"formula": "Ni7Pt5", "space_group": "P2", "property": "magnetic moments under pressure", "method": {"name": "r²SCAN, from cells of slightly less and more volume with the shape and atoms relaxed, at 0 K", "program": "dft", "known_error": "In our tests of r²SCAN on three strongly magnetic metals, the net moment's fall with pressure was within 12% of the measured one in two of them, but three times too small in YFe₂, and in 29 crystals whose d ln m/d ln V was 1 or more, another meta-GGA found no magnetic order in half, and typically differed by a factor of two in the rest."}, "notes": ["The values leave out spin–orbit coupling.", "The remaining notes are on the crystal's structure and ground state.", "r²SCAN can give a metal moments that are too large, or that the real one lacks, and can choose the wrong order."], "structure": {"cell": {"a": 4.533, "b": 7.908, "c": 4.588, "beta": 110.17}, "sites": [["Ni", "1a", 0, 0, 0], ["Ni", "1a", 0, 0.3265, 0], ["Ni", "1a", 0, 0.6677, 0], ["Ni", "1b", 0, 0.4968, 0.5], ["Ni", "1b", 0, 0.8305, 0.5], ["Ni", "1c", 0.5, 0.1642, 0], ["Ni", "1d", 0.5, 0.9969, 0.5], ["Pt", "1b", 0, 0.1523, 0.5], ["Pt", "1c", 0.5, 0.4954, 0], ["Pt", "1c", 0.5, 0.8461, 0], ["Pt", "1d", 0.5, 0.3241, 0.5], ["Pt", "1d", 0.5, 0.6712, 0.5]], "relaxed_in": "r²SCAN", "starting_structure": "a calculated one from the Alexandria database"}, "values": {"log_moment_slope_with_log_volume": 0.74, "hydrostatic_bulk_modulus_GPa": 217}, "ground_state": {"method": "r²SCAN", "program": "dft", "energy_above_hull_meV_per_atom": 23, "magnetic_order": "ferromagnetic"}, "notes_on_the_results": {"notes": ["With 2% less and more volume (steps of 0.02 in ln V), and the shape and atoms relaxed, in the same magnetic order, the pressure changes by +4.58 and −4.12 GPa, which is a bulk modulus of 217 GPa. Each 1% of volume changes a by 0.35%, b by 0.34% and c by 0.30%, and the angles too.", "The integral of the spin density's size, which is 0.73 μB per atom, changes by −1.43% when squeezed and by +1.54% when stretched, so d ln m/d ln V is 0.74. The net moment changes by −0.080 and +0.090 μB per formula unit."]}, "run_times": {"this_property": ["r²SCAN relaxation in a fixed cell, 9 runs (12 atoms, 600 k-points, spin-polarised): from 1.8 min (2 steps) to 3.0 min (4 steps) on 16 vCPUs (AMD EPYC), summing to 21 min."]}}